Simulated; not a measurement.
{"formula": "RbCdGeAs2", "space_group": "P-1", "property": "orbital make-up of the electronic states", "method": {"name": "r²SCAN+rVV10, with Löwdin's projections of the states", "program": "our DFT code", "known_error": "In our tests on 61 crystals, our DFT code and VASP agreed within 0.05 eV on a centre and 1 point on a share nine times in ten, but another choice of orbitals often changes a share by 10 to 60% of itself, and typically moves a centre by 0.1 eV, or by 0.3 for an early metal's d and 0.7 for a metal's p."}, "notes": ["Our DFT code projects the states on free atoms' orbitals, made orthogonal by Löwdin's method, and our own script averages over energy, so counts and shares are approximate.", "A shell's centre is the mean energy of the middle 80% of its filled states, over all its element's atoms, and its marks are the means around their 10% and 90% points. Its count includes its share of the bonds, so a formally empty shell has one too.", "In our tests against measurement (in arXiv:1505.05245 and arXiv:2007.11150), r²SCAN put the d states of Zn and Cd 1.6 to 3.2 eV too high.", "Energies are from the valence-band top, and states are counted down to −17 eV. A shell may have gaps between its marks, so its centre is a mean and needn't be a level. Weight in a distant band can pull a mark far out, and the centre too.", "The shares of the highest filled and the lowest empty state are means over any states that are degenerate with them. Those within 0.3 eV can differ, since a flatter band nearby can outweigh that state.", "The rest of the states lies in shells that aren't named, such as most elements' outer s, or in no orbital, as between the atoms. At the lowest empty state it is so large that the named shells are a poor description. Most metals' empty p shells aren't projected on, so their neighbours' counts and shares take in part of that weight.", "These states are calculated without spin–orbit coupling, which would split Rb 4p."], "caution": "The crystal's structure or ground state is in some doubt; see the notes after the results.", "values": {"filled_shells": {"Rb 4p": {"electrons_per_atom": 6.0, "centre_eV": -11.64, "lower_mark_eV": -12.0, "upper_mark_eV": -11.2}, "Cd 4d": {"electrons_per_atom": 10.0, "centre_eV": -8.58, "lower_mark_eV": -9.0, "upper_mark_eV": -8.2}, "Ge 4s": {"electrons_per_atom": 1.3, "centre_eV": -8.91, "lower_mark_eV": -12.7, "upper_mark_eV": -4.9}, "Ge 4p": {"electrons_per_atom": 2.5, "centre_eV": null, "lower_mark_eV": null, "upper_mark_eV": -1.4}, "As 4s": {"electrons_per_atom": 1.7, "centre_eV": -10.18, "lower_mark_eV": -12.3, "upper_mark_eV": -5.2}, "As 4p": {"electrons_per_atom": 4.1, "centre_eV": -2.11, "lower_mark_eV": -5.7, "upper_mark_eV": -0.6}}, "shares_within_0.3_eV_of_the_valence_band_top_percent": {"As 4p": 86, "Ge 4p": 4, "Cd 4d": 2, "Ge 4s": 2, "the rest": 5}, "shares_within_0.3_eV_of_the_conduction_band_bottom_percent": {"As 4p": 31, "As 4s": 12, "Ge 4p": 12, "Ge 4s": 8, "Cd 4d": 1, "the rest": 37}, "shares_of_the_highest_filled_state_percent": {"As 4p": 89, "Cd 4d": 2, "Ge 4p": 2, "Ge 4s": 2, "the rest": 4}, "shares_of_the_lowest_empty_state_percent": {"As 4p": 21, "As 4s": 19, "Ge 4p": 12, "Ge 4s": 4, "Cd 4d": 1, "the rest": 44}}, "structure": {"cell": {"a": 8.245, "b": 8.446, "c": 8.75, "alpha": 71.27, "beta": 75.53, "gamma": 73.67}, "sites": [["Rb", "2i", 0.0472, 0.2281, 0.1783], ["Rb", "2i", 0.0604, 0.1947, 0.6876], ["Cd", "2i", 0.4726, 0.8259, 0.6686], ["Cd", "2i", 0.4947, 0.8984, 0.1863], ["Ge", "2i", 0.3455, 0.5513, 0.5254], ["Ge", "2i", 0.4562, 0.5858, 0.0989], ["As", "2i", 0.2608, 0.445, 0.3308], ["As", "2i", 0.2677, 0.8674, 0.4637], ["As", "2i", 0.2795, 0.4088, 0.8172], ["As", "2i", 0.3008, 0.8715, 0.966]], "relaxed_in": "r²SCAN+rVV10", "starting_structure": "a measured one from the Crystallography Open Database"}, "ground_state": {"method": "r²SCAN+rVV10", "program": "our DFT code", "energy_above_hull_meV_per_atom": 0, "magnetic_order": "none"}, "notes_on_the_results": {"notes": ["Part of Ge 4p lies far down, among the s bands, which pull its lower mark down to −11.0 eV, and can pull its centre too, which comes out at −4.33 eV, so neither is given as a value.", "The highest energy at which Rb 4p holds most of the states is −11.41 eV, with no empty range between that and the next filled states.", "The remaining notes are on the crystal's structure and ground state.", "At its size, the gap in r²SCAN+rVV10 is typically 20 to 40% too narrow, by our tests, and can be under half the real one."]}, "run_times": {"this_property": ["Our DFT code, r²SCAN+rVV10 single point with density of states (20 atoms, 48 k-points, 7×7×7 k-mesh for the density of states): 1.9 min on 16 vCPUs (AMD EPYC)."]}}